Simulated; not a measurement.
{"formula": "ZrTiAuN", "space_group": "Cmcm", "property": "relaxed structure and formation energy", "method": {"name": "r²SCAN", "program": "our DFT code", "known_error": "On compounds other than oxides and halides in our tests, it missed measured formation enthalpies by 0.06 eV per atom and volumes by 1.6% on average. Its competing phases and elements may have used any of our builds. Put on one zero, their energies agreed within 0.13 meV per atom in nine of ten, but about one magnetic run in fifty ended in another state."}, "notes": ["A learned potential took the relaxation's first steps, and DFT finished it. No distortion of lower symmetry was looked for, except any that an order of spins or orbitals brings, so the crystal may be unstable against one.", "The values with spin–orbit coupling rest on a further run, with no atom moved. All the others leave it out. In our tests on six compounds, our DFT code and VASP differed by 0.01 eV per atom on average in the coupling's effect on the formation energy.", "The hull is built from a list of measured and predicted phases of these elements, in the same method. Most of those were relaxed by a learned potential and then loosely by DFT, which in a few left the potential's cell as it was.", "In our tests the cohesive energies of 22 transition metals missed by 0.4 eV per atom on average, and a compound carries its elements' errors in proportion.", "The states at the Fermi level are averaged over about 0.1 eV.", "Our list of phases has no other structure of this formula, so none was compared."], "values": {"formation_energy_eV_per_atom": -1.337, "energy_above_hull_meV_per_atom": 0, "cohesive_energy_eV_per_atom": 5.98, "band_gap_eV": 0.0, "states_at_fermi_level_per_eV_per_atom": 0.31, "unenhanced_sommerfeld_coefficient_mJ_per_K2_per_mol_of_atoms": 0.74, "density_g_per_cm3": 9.94, "volume_Å3_per_atom": 14.62, "magnetic_order": "none", "formation_energy_with_spin_orbit_eV_per_atom": -1.357, "band_gap_with_spin_orbit_eV": 0.0, "states_at_fermi_level_with_spin_orbit_per_eV_per_atom": 0.3, "dimensions_of_bonding": 3, "is_polar": false, "nearest_neighbours_Å": {"Ti–N": 2.08, "Zr–N": 2.24, "Au–Au": 2.75}, "neighbours": {"Zr": "2 N at 2.24 Å (90° apart), 6 Au (4 at 2.88 and 2 at 3.19 Å), 5 Ti (1 at 2.94 and 4 at 3.22 Å) and 2 Zr at 3.15 Å", "Ti": "4 N (2 at 2.08 and 2 at 2.17 Å), 1 Au at 2.88 Å, 6 Ti (4 at 2.90 and 2 at 3.15 Å) and 5 Zr (1 at 2.94 and 4 at 3.22 Å)", "Au": "4 Au (2 at 2.75 and 2 at 3.15 Å), 1 Ti at 2.88 Å and 6 Zr (4 at 2.88 and 2 at 3.19 Å)", "N": "4 Ti (2 at 2.08 and 2 at 2.17 Å) and 2 Zr at 2.24 Å [NTi₄Zr₂ octahedron, angles 86 to 98°]"}, "lowest_mixture_of_other_formulas": [{"formula": "Ti6N5", "space_group": "C2/m", "share_of_atoms": 0.367, "formation_energy_eV_per_atom": -1.854, "structure_is_from": "Alexandria"}, {"formula": "Zr7Au10", "space_group": "Cmce", "share_of_atoms": 0.283, "formation_energy_eV_per_atom": -0.652, "structure_is_by_analogy": true}, {"formula": "Zr2AuN", "space_group": "Cmcm", "share_of_atoms": 0.267, "formation_energy_eV_per_atom": -1.321, "structure_is_from": "Alexandria"}, {"formula": "Ti3AuN", "space_group": "Pm-3m", "share_of_atoms": 0.083, "formation_energy_eV_per_atom": -1.138, "structure_is_from": "Alexandria"}], "energy_above_that_mixture_meV_per_atom": -25}, "structure": {"cell": {"a": 3.153, "b": 17.198, "c": 4.313}, "sites": [["Zr", "4c", 0, 0.1119, 0.25], ["Ti", "4c", 0, 0.2832, 0.25], ["Au", "4c", 0, 0.4505, 0.25], ["N", "4c", 0, 0.7041, 0.25]], "relaxed_in": "r²SCAN", "before_relaxation": {"source": "a calculated one from the Open Quantum Materials Database", "space_group": "Cmcm", "cell": {"a": 3.159, "b": 17.222, "c": 4.356}, "sites": [["Zr", "4c", 0, 0.1114, 0.25], ["Ti", "4c", 0, 0.283, 0.25], ["Au", "4c", 0, 0.4504, 0.25], ["N", "4c", 0, 0.7039, 0.25]]}}, "notes_on_the_results": {"notes": ["Through its 4 N, Ti shares edges with 4 Ti, and corners with 4 Ti (Ti–N–Ti 98 to 168°). That count leaves out Zr and Au.", "The formation energy is relative to ω-Zr (lower in r²SCAN than its usual form), ω-Ti (lower in r²SCAN than its usual form), fcc Au and N₂ molecules.", "No lower state came from starting with parallel or opposed spins."]}, "run_times": {"relaxation_and_ground_state": ["The learned potential PET-MAD, first guess at the structure, which DFT may not use (8 atoms): 10 s on 4 vCPUs (Intel Xeon).", "Our DFT code, r²SCAN single point, 9 runs (8 atoms): from 8 s (336 k-points, light settings) to 26 s (336 k-points, spin-polarised, light settings) on 4 vCPUs (AMD EPYC), summing to 2.2 min.", "Our DFT code, r²SCAN single point, 4 runs (16 atoms, spin-polarised, light settings): from 16 s (168 k-points) to 25 s (192 k-points) on 16 vCPUs (AMD EPYC), summing to 76 s.", "Our DFT code, r²SCAN relaxation (8 atoms, 384 k-points, 6 steps): 16 s on 16 vCPUs (AMD EPYC).", "Our DFT code, r²SCAN single point with band energies (8 atoms, 400 k-points, bands at 319 k-points): 9 s on 16 vCPUs (AMD EPYC).", "Our DFT code, r²SCAN single point with density of states (8 atoms, 189 k-points, 1,512-point k-mesh for the density of states): 7 s on 16 vCPUs (AMD EPYC).", "Our DFT code, r²SCAN+SOC single point with density of states (8 atoms, 189 k-points, 1,512-point k-mesh for the density of states): 28 s on 16 vCPUs (AMD EPYC).", "Together these used 46 vCPU-minutes."]}}